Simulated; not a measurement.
{"formula": "CoMnIO6", "space_group": "P-31c", "property": "band gap", "method": {"name": "HSE06, without phonons or spin–orbit coupling, but for the values that name the coupling", "program": "dft", "known_error": "In our tests on 44 magnetic insulators of 3d metals, HSE06 missed the measured gap, mostly an edge of absorption, by 0.7 eV on average, and was usually too wide."}, "notes": ["If this gap lies between the filled and the empty d levels of Co, HSE06 may overstate it, since in pyrite it sets such levels over 1 eV farther apart than GW does (Zhang and Jiang, 2021, Front. Chem. 9, 747972).", "Excitations within a partly filled d shell can absorb light far below this gap.", "That is with the moments along c, and is only an estimate, since a magnet's band edges may be other states in the two methods.", "The remaining notes are on the crystal's structure and ground state.", "r²SCAN+U can choose the wrong magnetic order, or give one to a crystal that really has none."], "structure": {"cell": {"a": 4.947, "c": 9.349}, "sites": [["Co", "2c", "1/3", "2/3", 0.25], ["Mn", "2b", 0, 0, 0], ["I", "2d", "2/3", "1/3", 0.25], ["O", "12i", 0.0021, 0.3618, 0.6384]], "relaxed_in": "r²SCAN+U (U = 2.3 eV on Co and 1.7 eV on Mn)", "starting_structure": "a calculated one from the Alexandria database"}, "values": {"band_gap_eV": 3.36, "gap_type": "indirect", "valence_top_at": "L", "conduction_bottom_at": "Γ", "least_direct_gap_eV": 3.42, "least_direct_gap_at": "Γ", "band_gap_with_spin_orbit_eV": 3.37, "sizes_of_the_largest_moments_within_atomic_spheres_μB": {"Mn": 4.31}}, "ground_state": {"method": "r²SCAN+U", "program": "dft", "energy_above_hull_meV_per_atom": 42, "band_gap_eV": 2.4, "band_gap_with_spin_orbit_eV": 2.41, "magnetic_order": "antiferromagnetic"}, "notes_on_the_results": {"notes": ["The gap with spin–orbit coupling is HSE06's, plus the 0.01 eV that the coupling adds to the gap in r²SCAN+U on this structure."]}, "run_times": {"this_property": ["HSE06 single point with band energies (18 atoms, 48 k-points, bands at 5 k-points, spin-polarised): 72 s on 16 vCPUs (Intel Xeon)."]}}